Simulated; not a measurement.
{"formula": "YPd7P2", "space_group": "I4/mmm", "property": "relaxed structure and formation energy", "method": {"name": "r²SCAN", "program": "dft", "known_error": "On compounds other than oxides and halides in our tests, it missed measured formation enthalpies by 0.06 eV per atom and volumes by 1.6% on average. Its competing phases and elements may have used any of our builds. Put on one zero, their energies agreed within 0.13 meV per atom in nine of ten, but about one magnetic run in fifty ended in another state."}, "notes": ["A learned potential took the relaxation's first steps, and DFT finished it. No distortion of lower symmetry was looked for, except any that an order of spins or orbitals brings, so the crystal may be unstable against one.", "The hull is built from a list of measured and predicted phases of these elements, in the same method. Most of those were relaxed by a learned potential and then loosely by DFT, which in a few left the potential's cell as it was.", "In our tests the cohesive energies of 22 transition metals missed by 0.4 eV per atom on average, and a compound carries its elements' errors in proportion.", "The states at the Fermi level are averaged over about 0.1 eV.", "A label such as Pd1 counts that element's sites, in the structure's order.", "The formation energy is relative to hcp Y (ferromagnetic in r²SCAN, unlike the real metal; the moments lower that metal by about 40 meV per Y atom), fcc Pd (ferromagnetic in r²SCAN, unlike the real metal; the moments lower that metal by about 10 meV per Pd atom) and black P (measured enthalpies usually start from red P or else from white P, which lies higher).", "Our list of phases has no other structure of this formula, so none was compared."], "values": {"formation_energy_eV_per_atom": -0.687, "energy_above_hull_meV_per_atom": 63, "cohesive_energy_eV_per_atom": 4.65, "band_gap_eV": 0.0, "states_at_fermi_level_per_eV_per_atom": 0.44, "unenhanced_sommerfeld_coefficient_mJ_per_K2_per_mol_of_atoms": 1.04, "density_g_per_cm3": 9.3, "volume_Å3_per_atom": 16.0, "magnetic_order": "none", "dimensions_of_bonding": 3, "is_polar": false, "nearest_neighbours_Å": {"Pd–P": 2.4, "Y–Pd": 2.84}, "neighbours": {"Y": "12 Pd (4 at 2.84 and 8 at 2.95 Å) [cuboctahedron]", "Pd1": "4 Y at 2.84 Å and 8 Pd at 2.95 Å [cuboctahedron]", "Pd2": "4 P at 2.50 Å and 6 Pd (2 at 2.80 and 4 at 2.84 Å) [PdP₄ tetrahedron]", "Pd3": "2 P at 2.40 Å (114° apart), 7 Pd (1 at 2.80, 4 at 2.84 and 2 at 2.95 Å) and 2 Y at 2.95 Å", "P": "8 Pd (4 at 2.40 and 4 at 2.50 Å) [PPd₈ cube]"}, "lowest_mixture_of_other_formulas": [{"formula": "Y3Pd20P6", "space_group": "Fm-3m", "share_of_atoms": 0.675, "formation_energy_eV_per_atom": -0.766, "structure_is_by_analogy": true}, {"formula": "Y2Pd21P6", "space_group": "Fm-3m", "share_of_atoms": 0.278, "formation_energy_eV_per_atom": -0.681, "structure_is_from": "Alexandria"}, {"formula": "Y4Pd12P", "space_group": "Im-3m", "share_of_atoms": 0.047, "formation_energy_eV_per_atom": -0.929, "structure_is_from": "Alexandria"}], "energy_above_that_mixture_meV_per_atom": 63}, "structure": {"cell": {"a": 4.018, "c": 19.823}, "sites": [["Y", "2a", 0, 0, 0], ["Pd", "2b", 0, 0, 0.5], ["Pd", "4d", 0, 0.5, 0.25], ["Pd", "8g", 0, 0.5, 0.1087], ["P", "4e", 0, 0, 0.3252]], "relaxed_in": "r²SCAN", "before_relaxation": {"source": "a calculated one from the Alexandria database", "space_group": "I4/mmm", "cell": {"a": 4.05, "c": 19.951}, "sites": [["Y", "2a", 0, 0, 0], ["Pd", "2b", 0, 0, 0.5], ["Pd", "4d", 0, 0.5, 0.25], ["Pd", "8g", 0, 0.5, 0.1087], ["P", "4e", 0, 0, 0.3248]]}}, "notes_on_the_results": {"notes": ["Through its 4 P, Pd2 shares edges with 6 Pd, and corners with 16 Pd (Pd–P–Pd 107 to 177°). Through its 2 P, Pd3 shares an edge with 1 Pd, and corners with 12 Pd (Pd–P–Pd 73 to 177°). That count leaves out Y.", "No lower state came from starting with parallel or opposed spins."]}, "run_times": {"relaxation_and_ground_state": ["The learned potential PET-MAD, first guess at the structure, which DFT may not use (10 atoms): 16 s on 4 vCPUs (AMD EPYC).", "r²SCAN single point, 9 runs: from 7 s (10 atoms, 200 k-points, light settings) to 31 s (20 atoms, 100 k-points, spin-polarised, light settings) on 4 vCPUs (AMD EPYC), summing to 2.2 min.", "r²SCAN single point, 2 runs (20 atoms, 100 k-points, spin-polarised, light settings): 9 to 17 s each on 16 vCPUs (AMD EPYC).", "r²SCAN relaxation (10 atoms, 243 k-points, 6 steps): 18 s on 4 vCPUs (AMD EPYC).", "r²SCAN single point with band energies (10 atoms, 288 k-points, bands at 157 k-points): 9 s on 16 vCPUs (AMD EPYC).", "Together these used 20 vCPU-minutes."]}}